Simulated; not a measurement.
{"title": "Selective deposition: WCl₅ [tungsten pentachloride] on a layer of the inhibitor Hacac [acetylacetone (enol)] on bare TiN(100)", "layer": {"each_molecule_binds_by": "Hacac → C₅H₇O₂* + ½ H₂", "molecules_in_the_full_cell": 6, "molecules_per_nm2": 3.4, "note": "The layer is taken as given here, whether or not it would form and last at a process's temperature."}, "notation": "A star marks what is bound to the surface, and an inhibitor's group is written as its formula in square brackets.", "series": [{"series": "Selective deposition: WCl₅ [tungsten pentachloride] on a layer of Hacac [acetylacetone (enol)] on each surface", "what_changes": "the surface"}, {"series": "Selective deposition: each precursor on a layer of Hacac [acetylacetone (enol)] on bare TiN(100)", "what_changes": "the precursor"}, {"series": "Selective deposition: WCl₅ [tungsten pentachloride] on a layer of each inhibitor on bare TiN(100)", "what_changes": "the inhibitor"}], "method": {"slab": "The slab was cut from the bulk crystal, with 4 atomic layers. The lowest 2 are held at the bulk's places. Its pattern was then repeated in a wider cell. Learned potentials proposed the layer's packing. For this record DFT relaxed all but the 80 held atoms of the slab's 244 (Ti₈₀C₃₀H₄₂N₈₀O₁₂), in a periodic cell of 13.36 by 13.36 Å at 90° (1.78 nm²) that is 30 Å high. Those atoms and that height are the full layer's.", "dft": "Plane-wave PAW DFT, with a cutoff of 540 eV (around which the plane waves fade out), a 2×2 mesh of k-points shifted from Γ by 0.5 and 0.5 of a step, Gaussian smearing of 0.2 eV and a dipole correction. Each gas is one molecule in a box, at the same cutoff. Structures were converged on r²SCAN+rVV10's own forces, to 0.05 eV/Å, or at worst 0.1, unless a doubt says otherwise, by our optimiser, in which a learned potential only chooses the next point. Each energy is then a single point with a search for lower electronic states, magnetic ones included. The values in optB88-vdW and rev-vdW-DF2 are such single points on r²SCAN+rVV10's structures, and not those methods' own minima or saddles.", "search": "The structures were proposed by the potential PET-MAD (PET-MAD-S 1.6, learned from r²SCAN without spin), with D3(BJ) added. For binding, the whole precursor was dropped on the layer from up to 22 starts, and the lowest were briefly annealed with the layer. A reaction's own start counts as bound too, unless the potential's way in to it has a hump that would hinder it. A lower start behind such a hump is noted, or listed as a reaction if it binds by over 1.8 eV. Each search's energies count from the lowest, in DFT, of a few forms of the layer alone, among them any lower one that it had itself made. These reactions were searched, unless a note says otherwise: the sort that is fastest on the clean face and up to two others, at the roomiest places that the layer leaves, and the likeliest of a few sorts of attack on the inhibitor. For each, the precursor was lowered into the layer from up to 22 starts, held with its bonds half made, and annealed. The lowest structures were climbed to saddles, or scanned along those bonds. Where the top was low, the precursor was also drawn back out by stages, to look for a higher point on its way in. DFT then converged the best path's top and its products, but didn't follow the path between them. A saddle has a negative curvature in DFT along the reacting bonds, and may have soft unstable motions besides. Where none was reached, the top is a structure that springs held, without the springs' energy, which can lie above or below the true saddle. Where the way in has a top too, the values are for the one whose free energy at 500 K is estimated to be higher, and each rate takes whichever is higher by its own method and temperature. A second learned potential also annealed some of the best structures, and its structure is used where DFT found that clearly lower. A lower pose or path, or another reaction altogether, may exist.", "states": "All of these are r²SCAN+rVV10's, unless a key names another method. An atom's number is its place in the cell, and a bonded neighbour is any atom within about 1.3 times the sum of the covalent radii, which at a saddle can be a mere contact. Energies count from the surface before the step, with any arriving gas far away. Atoms' moments are Hirshfeld's. The dipole is the whole cell's, and is positive where its positive end is on top. The room above a site is the mean distance to the inhibitors' nearest heavy atom from points 1.5, 3 and 4.5 Å above it, each counted up to 6 Å. Positions are those of the precursor and the atoms that hold it, with the vacuum along +z.", "rates": "Rates are by transition-state theory, from each named method's energies on r²SCAN+rVV10's structures, with a value for each temperature. The spread is the range of the methods' logarithms. rev-vdW-DF2 and optB88-vdW are close kin, so their agreement shows little. Gases are ideal, with their translation, rigid rotation, symmetry number and spin. Vibrations from the clean face are r²SCAN+rVV10's harmonic ones for the same sort of state without the inhibitor, so they leave out any entropy that crowding takes. Estimated vibrations come from a rule of ours, which turns a gas's rigid motions into soft vibrations and is fitted to calculated ones, so their prefactors are only typical ones. On 919 calculated states, most of them outside that fit, it misses the free energy's thermal part by 12% on average (about 13-fold in a rate at 280 °C), and by far more with bulky ligands, so it's shifted to match a like calculated state where there is one. Every site is taken to cover 0.2 nm², to match the calculated one, to ignore its neighbours and to trap each molecule that strikes it while it's empty. Desorption follows from that by detailed balance. “At once” marks a constant over kT/h, about 10¹³ s⁻¹, where this theory fails and no spread is given. A reaction's rate is how fast an unreacted site is converted for good, if that were its only reaction. A product can fall back until its by-product leaves, or until a further step uses it up, which is assumed to take a second. Only the time that a site spends unreacted is counted, so a rate can exceed that step's. The rate includes the wait for a molecule, so it can't exceed the collisions, and methods that all reach that limit may still differ on the barrier. Tunnelling, other conformers and a weakly bound molecule's free gliding are left out, so the spread isn't the whole error. These are single steps on an ideal face, and not rates of growth."}, "known_errors": ["This method's transition states missed our check against measurements: r²SCAN+rVV10 put 18 of 19, mostly of small molecules on silicon and metals, lower against the gas than experiments do, and was off by 0.38 eV on average (76% of their mean size, or 3.7 decades in a rate at 250 °C), and rev-vdW-DF2 by 0.30 eV (59%). A second check judged r²SCAN+rVV10's mean errors by pass marks that we fixed beforehand. Its measurements are mostly of small molecules, and its desorptions mostly of weakly bound ones, near 200 K. The 55 free-energy barriers to desorption from metals were 22% off, mostly too high, which passes, but is no better than guessing one value for all (rev-vdW-DF2 was 30% off, mostly too low, and misses). Without Au and Ag r²SCAN+rVV10's error is 32%, which would miss. The 31 on bare oxides and graphite were 18% off, which passes (rev-vdW-DF2 was 29% off, and misses). The 20 prefactors of desorption were 1.5 decades off, mostly too high, which only just passes, but is no better than guessing one value for all. The 16 free-energy barriers to a first reaction on metals were 26% off, mostly too low, which misses (rev-vdW-DF2 was 26% off, mostly too low, and misses). The 14 free-energy barriers to a layer's decomposition on metals were 51% off, mostly too high, which misses, and is no better than guessing one value for all (rev-vdW-DF2 was 50% off, and misses). The worst was four times too high, in a perfect layer that left its fragments no free site, and 3 more layers gave no value. The 10 chances that a precursor reacts at a collision were 4.2 decades off, too high in 8, which misses, and is no better than guessing one value for all (rev-vdW-DF2 was 4.0 decades off, too high in 8, and misses). About half of those references are our estimates from the dose that saturates a face, whereas the calculation is for its best site. The 12 chances that H₂ or CH₄ reacts at a collision with a metal were 1.6 decades off, too high in 12, which passes (rev-vdW-DF2 was 1.0 decades off, too high in 10, and passes). The 43 full layers' densities were 27% off, which misses. On metals the outcome was right for 42 of 43 molecules that react on heating, and 18 of 27 that leave whole, which misses. Another 5 of its slowest cases hadn't ended. No rate was checked for a precursor of Mo, Ru or Hf, on a native oxide, or for any precursor on a layer.", "The layer is one packing in a small periodic cell, on an ideal slab, and a missing molecule repeats in every cell. A real layer has a range of gaps, and boundaries and dirt, and can spread aside to make room. A co-reactant can also change it, as by hydrolysing a silane's remaining ligands. So these numbers don't say whether a real film grows. No barrier in a layer has been checked against a measurement.", "Forty cases on layers were searched again, from another seed and with twice the effort. In r²SCAN+rVV10, 76 bound states moved by 0.06 eV on average (5% of the binding), and three were lower by 0.2 to 0.9 eV. 126 reactions' tops moved by 0.15 eV (13% of their mean distance from the gas's level): 12 were lower by 0.2 to 1.3 eV, and 14 higher by 0.2 to 1.0. So the fastest rate at 250 °C moved over a hundredfold on 17 of 75 faces. Both searches share their potentials and their rules for sites, and can miss the same path.", "Outside the rates, energies are electronic ones, extrapolated to no smearing, with no zero-point, thermal or entropy terms and no spin–orbit coupling. They hold for this slab and coverage, and the slab's size wasn't varied for this case.", "These are calculated steps on ideal slabs, and no forecast of whether or where a film grows, even where the methods agree. A rule that we built on such steps called 22 of 50 published cases of selective deposition rightly (44%), where always saying “no selectivity” gets 25."], "on_the_full_layer": {"the_layer_alone": {"room_above_the_roomiest_site_Å": 2.5, "work_function_eV": 2.56, "dipole_e_Å": -0.05}, "binding": {"doubts": ["Some of these results are doubtful; see the notes after them."], "value": {"quantity": "adsorption energy of the whole precursor, which is negative where it binds", "eV": {"r²SCAN+rVV10": -1.79, "optB88-vdW": -1.64, "rev-vdW-DF2": -1.4}, "agreement": "The slab's 3 methods with dispersion agree on the sign, and span 0.39 eV, or 22% of r²SCAN+rVV10's value."}, "held_by": "the charge that it has traded with the surface, with no bond or hydrogen bond, going by distances", "shortest_distances_Å": {"its Cl to an inhibitor's H": 2.63}, "height_of_its_W_above_the_undisturbed_layer's_highest_heavy_atom_Å": 3.2, "bader_charge_of_the_bound_molecule_e": -0.81, "notes_on_the_results": {"doubts": ["The bound precursor is partly or wholly an ion, with no bond to the face or the layer. Such ions repel, so this binding holds only for about one to a cell, and doesn't show that they would fill the sites. No hybrid checked that transfer of charge, which semilocal functionals tend to overstate."]}}, "reactions": [{"sort": "scission of its W–Cl bond", "equation": "WCl₅ → WCl₄* + Cl*", "outcome": "DFT converged a saddle, which in the learned potential leads from the whole precursor to the products. On the way in between the inhibitors, the potential found no hump that lay above both its own top of the reaction and a level 1.1 eV under the gas.", "values": [{"quantity": "energy of the saddle, from the layer and the gas apart", "eV": {"r²SCAN+rVV10": -0.22, "optB88-vdW": 0.07, "rev-vdW-DF2": 0.34}, "agreement": "The slab's 3 methods with dispersion disagree on the sign, and span 0.56 eV, or 255% of r²SCAN+rVV10's value."}, {"quantity": "barrier, from the bound precursor to the saddle", "eV": {"r²SCAN+rVV10": 1.57, "optB88-vdW": 1.72, "rev-vdW-DF2": 1.74}, "agreement": "The slab's 3 methods with dispersion span 0.17 eV, or 11% of r²SCAN+rVV10's value."}, {"quantity": "that top less the same reaction's on the clean face, each from its own reactants apart, in its own cell and at its own best site, which needn't be the same one", "eV": {"r²SCAN+rVV10": 4.67, "optB88-vdW": 4.54, "rev-vdW-DF2": 4.6}, "agreement": "The slab's 3 methods with dispersion agree on the sign, and span 0.13 eV, or 3% of r²SCAN+rVV10's value."}, {"quantity": "reaction energy with all the products on the surface, from the layer and the gas apart", "eV": {"r²SCAN+rVV10": -0.99, "optB88-vdW": -0.75, "rev-vdW-DF2": -0.43}, "agreement": "The slab's 3 methods with dispersion agree on the sign, and span 0.56 eV, or 57% of r²SCAN+rVV10's value."}], "states": [{"state": "the reaction's top", "energy_eV": -0.22, "lengths_Å": {"W245–Cl247": 3.16, "Cl247–Ti121": 2.43}, "height_of_its_W_above_the_undisturbed_layer's_highest_heavy_atom_Å": 0.9, "bonded_neighbours_Å": {"Ti121": "N157 2.08, N156 2.10, N150 2.14, N101 2.14, N151 2.16, Cl247 2.43", "W245": "C221 2.26, C220 2.29, Cl250 2.29, Cl249 2.33, Cl248 2.39, Cl246 2.42", "Cl247": "Ti121 2.43"}, "bader_charges_e": {"Ti121": 1.95, "W245": 1.98, "Cl247": -0.66}, "moments_muB": {"cell": 1.21, "Ti121": 0.01, "W245": 0.98, "Cl247": 0.0}, "work_function_eV": 4.26, "dipole_e_Å": -1.74}, {"state": "the products on the surface", "energy_eV": -0.99, "lengths_Å": {"W245–Cl247": 4.91, "Cl247–Ti121": 2.29}, "height_of_its_W_above_the_undisturbed_layer's_highest_heavy_atom_Å": 1.1, "bonded_neighbours_Å": {"Ti121": "N157 2.10, N151 2.13, N150 2.13, N156 2.14, N101 2.15, Cl247 2.29", "W245": "C221 2.23, C220 2.24, Cl249 2.32, Cl248 2.35, Cl246 2.37, Cl250 2.40", "Cl247": "Ti121 2.29"}, "bader_charges_e": {"Ti121": 1.97, "W245": 1.95, "Cl247": -0.63}, "moments_muB": {"cell": 1.46, "Ti121": 0.0, "W245": 1.16, "Cl247": 0.0}, "work_function_eV": 4.34, "dipole_e_Å": -1.83}]}, {"sort": "an attack at the O that anchors the inhibitor, with a ligand going to the face's Ti", "equation": "[C₅H₇O₂]* + WCl₅ → Cl* + [C₅H₇O₂]WCl₄*", "outcome": "DFT converged a saddle, which in the learned potential leads from the whole precursor to the products. On the way in between the inhibitors, the potential found no hump that lay above both its own top of the reaction and a level 1.1 eV under the gas.", "values": [{"quantity": "energy of the saddle, from the layer and the gas apart", "eV": {"r²SCAN+rVV10": 0.26, "optB88-vdW": 0.6, "rev-vdW-DF2": 0.84}, "agreement": "The slab's 3 methods with dispersion agree on the sign, and span 0.58 eV, or 223% of r²SCAN+rVV10's value."}, {"quantity": "barrier, from the bound precursor to the saddle", "eV": {"r²SCAN+rVV10": 2.05, "optB88-vdW": 2.24, "rev-vdW-DF2": 2.24}, "agreement": "The slab's 3 methods with dispersion span 0.19 eV, or 9% of r²SCAN+rVV10's value."}, {"quantity": "reaction energy with all the products on the surface, from the layer and the gas apart", "eV": {"r²SCAN+rVV10": -1.2, "optB88-vdW": -1.19, "rev-vdW-DF2": -0.99}, "agreement": "The slab's 3 methods with dispersion agree on the sign, and span 0.21 eV, or 17% of r²SCAN+rVV10's value."}], "states": [{"state": "the reaction's top", "energy_eV": 0.26, "lengths_Å": {"W245–O233": 2.51, "Cl246–Ti135": 2.5, "W245–Cl246": 2.66}, "height_of_its_W_above_the_undisturbed_layer's_highest_heavy_atom_Å": 0.2, "bonded_neighbours_Å": {"Ti135": "N147 2.09, N153 2.09, N115 2.11, N141 2.13, N152 2.16, Cl246 2.50", "O233": "C232 1.37, Ti134 1.92, W245 2.51", "W245": "C232 2.20, C234 2.39, Cl248 2.34, Cl247 2.38, Cl249 2.40, Cl250 2.42, Cl246 2.66, O233 2.51", "Cl246": "Ti135 2.50, W245 2.66"}, "bader_charges_e": {"Ti135": 1.93, "O233": -1.18, "W245": 2.04, "Cl246": -0.65}, "moments_muB": {"cell": 1.07, "Ti135": 0.01, "O233": -0.01, "W245": 0.88, "Cl246": 0.02}, "work_function_eV": 4.27, "dipole_e_Å": -1.76}, {"state": "the products on the surface", "energy_eV": -1.2, "lengths_Å": {"W245–O233": 1.92, "Cl246–Ti135": 2.32, "W245–Cl246": 5.24}, "height_of_its_W_above_the_undisturbed_layer's_highest_heavy_atom_Å": 1.3, "bonded_neighbours_Å": {"Ti135": "N147 2.10, N153 2.11, N141 2.11, N115 2.15, N152 2.15, Cl246 2.32", "O233": "C232 1.40, W245 1.92", "W245": "O233 1.92, C232 2.06, C234 2.34, Cl250 2.33, Cl248 2.35, Cl247 2.36, Cl249 2.37", "Cl246": "Ti135 2.32"}, "bader_charges_e": {"Ti135": 1.97, "O233": -1.0, "W245": 2.27, "Cl246": -0.65}, "work_function_eV": 4.23, "dipole_e_Å": -1.72}], "positions_Å": {"the reaction's top": "N115 4.01 5.35 10.27; Ti134 1.35 4.01 12.49; Ti135 3.99 5.40 12.37; N141 5.99 4.68 12.34; N147 2.00 6.04 12.28; N152 3.32 3.35 12.28; N153 4.66 7.38 12.36; C232 0.49 3.91 15.45; O233 1.34 4.15 14.41; W245 2.12 4.62 16.75; Cl246 3.77 5.50 14.86; Cl247 2.32 6.86 17.52; Cl248 0.96 4.22 18.75; Cl249 2.45 2.24 16.88; Cl250 4.24 4.44 17.90"}, "notes_on_the_results": {"doubts": ["Bonds that the equation doesn't show have changed in the products on the surface (Ti134–O233 parted), and its energy includes that."]}}], "note_on_the_rates": "They have each molecule wait as the bound ion, whose coverage isn't known. For the gas meeting an empty site, which is an upper limit, the fastest has a log10 rate of -6.1 per site per second at 250 °C in r²SCAN+rVV10.", "rates": {"celsius": [250, 400, 550], "gas_pressure_Pa": 10, "log10_collisions_with_a_site_per_second": [4.1, 4.0, 4.0], "the_whole_molecule": {"vibrations": "estimated", "entropy_of_adsorption_J_per_mol_K_at_400_C_and_1_bar": -175, "desorption": {"log10_prefactor_per_second_at_400_C": 17.0, "arrhenius_activation_energy_eV_at_400_C": {"r²SCAN+rVV10": 1.65, "rev-vdW-DF2": 1.25, "optB88-vdW": 1.5}, "log10_rate_constant_per_second": {"r²SCAN+rVV10": [1.1, 4.6, 6.9], "rev-vdW-DF2": [4.8, 7.6, 9.3], "optB88-vdW": [2.5, 5.8, 7.8], "spread": [3.7, 3.0, 2.4]}}, "log10_share_of_sites_taken_if_it_did_not_react": {"r²SCAN+rVV10": [0.0, -0.7, -2.9], "rev-vdW-DF2": [-0.8, -3.5, -5.3], "optB88-vdW": [0.0, -1.7, -3.8], "spread": [0.8, 2.8, 2.4]}}, "reactions": [{"equation": "WCl₅ → WCl₄* + Cl*", "note": "By r²SCAN+rVV10 at 250 °C its product mostly falls back, so its rate rests on the assumed further step, and would be higher if that is quicker.", "vibrations": "from the clean face and estimated", "over_its_transition_state_from_the_bound_molecule": {"log10_prefactor_per_second_at_400_C": 10.6, "log10_rate_constant_per_second": {"r²SCAN+rVV10": [-4.5, -1.1, 1.0], "rev-vdW-DF2": [-6.2, -2.4, -0.1], "optB88-vdW": [-5.9, -2.2, 0.1], "spread": [1.7, 1.3, 1.1]}}, "log10_rate_per_site_per_second_if_it_were_the_only_reaction": {"r²SCAN+rVV10": [-9.5, -8.5, -9.6], "rev-vdW-DF2": [-12.0, -12.6, -13.0], "optB88-vdW": [-10.4, -10.2, -11.0], "spread": [2.5, 4.1, 3.4]}}, {"equation": "[C₅H₇O₂]* + WCl₅ → Cl* + [C₅H₇O₂]WCl₄*, where the inhibitor's group is in square brackets", "note": "By r²SCAN+rVV10 at 400 °C its product mostly falls back, so its rate rests on the assumed further step, and would be higher if that is quicker.", "vibrations": "estimated", "over_its_transition_state_from_the_bound_molecule": {"log10_prefactor_per_second_at_400_C": 10.6, "arrhenius_activation_energy_eV_at_400_C": {"r²SCAN+rVV10": 2.05, "rev-vdW-DF2": 2.24, "optB88-vdW": 2.24}, "log10_rate_constant_per_second": {"r²SCAN+rVV10": [-9.1, -4.7, -1.9], "rev-vdW-DF2": [-11.0, -6.2, -3.1], "optB88-vdW": [-11.0, -6.2, -3.1], "spread": [1.9, 1.5, 1.2]}}, "log10_reverse_rate_constant_per_second": {"r²SCAN+rVV10": [-1.6, 1.5, 3.5], "rev-vdW-DF2": [-5.2, -1.3, 1.2], "optB88-vdW": [-4.8, -1.0, 1.5], "spread": [3.6, 2.8, 2.3]}, "log10_rate_of_first_reaching_its_product_per_site_per_second": {"r²SCAN+rVV10": [-9.1, -5.4, -4.8], "rev-vdW-DF2": [-11.8, -9.7, -8.4], "optB88-vdW": [-11.0, -7.9, -6.9], "spread": [2.7, 4.3, 3.6]}, "log10_rate_per_site_per_second_if_it_were_the_only_reaction": {"r²SCAN+rVV10": [-9.1, -6.9, -8.3], "rev-vdW-DF2": [-11.8, -9.7, -9.6], "optB88-vdW": [-11.0, -7.9, -8.4], "spread": [2.7, 2.8, 1.3]}}]}}, "on_the_layer_with_one_molecule_missing": {"the_layer_alone": {"room_above_the_roomiest_site_Å": 2.8, "work_function_eV": 2.59, "dipole_e_Å": -0.06}, "binding": {"value": {"quantity": "adsorption energy of the whole precursor, which is negative where it binds", "eV": {"r²SCAN+rVV10": -2.79, "optB88-vdW": -2.57, "rev-vdW-DF2": -2.29}, "agreement": "The slab's 3 methods with dispersion agree on the sign, and span 0.50 eV, or 18% of r²SCAN+rVV10's value."}, "held_by": "bonding of its Cl to the face's Ti, bonding of its W to an inhibitor's O and bonding of its W to the face's N", "shortest_distances_Å": {"its Cl to the face's Ti": 2.41}, "height_of_its_W_above_the_undisturbed_layer's_highest_heavy_atom_Å": -1.9, "bader_charge_of_the_bound_molecule_e": -1.3}, "reactions": [{"sort": "scission of its W–Cl bond", "equation": "WCl₅ → WCl₄* + Cl*"}], "not_searched": ["No further reaction was searched, since in the learned potential the precursor reacts freely with the face itself."], "rates": {"celsius": [250, 400, 550], "gas_pressure_Pa": 10, "log10_collisions_with_a_site_per_second": [4.1, 4.0, 4.0], "the_whole_molecule": {"vibrations": "estimated", "entropy_of_adsorption_J_per_mol_K_at_400_C_and_1_bar": -225, "desorption": {"log10_prefactor_per_second_at_400_C": 19.6, "arrhenius_activation_energy_eV_at_400_C": {"r²SCAN+rVV10": 2.7, "rev-vdW-DF2": 2.2, "optB88-vdW": 2.48}, "log10_rate_constant_per_second": {"r²SCAN+rVV10": [-6.4, -0.6, 3.1], "rev-vdW-DF2": [-1.7, 3.1, 6.1], "optB88-vdW": [-4.3, 1.0, 4.4], "spread": [4.7, 3.7, 3.0]}}, "log10_share_of_sites_taken_if_it_did_not_react": {"r²SCAN+rVV10": [0.0, 0.0, 0.0], "rev-vdW-DF2": [0.0, 0.0, -2.1], "optB88-vdW": [0.0, 0.0, -0.6], "spread": [0.0, 0.0, 2.1]}}, "reactions": [{"equation": "WCl₅ → WCl₄* + Cl*"}]}}, "run_times": ["annealing of the layer with the learned potential PET-MAD and D3(BJ), 2 runs (230 to 244 atoms): 505 to 510 s each on 16 vCPUs (Intel Xeon).", "search for the precursor's poses on the layer with the learned potential PET-MAD and D3(BJ), 2 runs (236 to 250 atoms): 1,125 to 1,189 s each on 16 vCPUs (AMD EPYC).", "search for the precursor's reaction in the layer with the learned potential PET-MAD and D3(BJ), 3 runs (236 to 250 atoms): 3,476 to 4,628 s each on 16 vCPUs (AMD EPYC).", "r²SCAN+rVV10 relaxation of a molecule in the DFT code, with the learned potential PET-MAD choosing the steps (6 atoms): 269 s on 8 vCPUs (Intel Xeon).", "r²SCAN+rVV10 single point of a molecule in the DFT code, with a search for lower electronic states (6 atoms): 47 s on 8 vCPUs (AMD EPYC).", "r²SCAN+rVV10 relaxation, with the learned potential PET-MAD choosing the steps, 7 runs (236 to 250 atoms): 456 to 1,639 s each on 32 vCPUs (AMD EPYC, Intel Xeon).", "anneals by molecular dynamics, and relaxations with a learned potential, and not DFT, 6 runs (236 to 250 atoms): 174 to 304 s each on one shared H100.", "r²SCAN+rVV10 single point, with a search for lower electronic states, 9 runs (236 to 250 atoms): 422 to 1,895 s each on 32 vCPUs (AMD EPYC, Intel Xeon).", "r²SCAN+rVV10 relaxation, with the learned potential PET-MAD choosing the steps, 2 runs (230 to 244 atoms): 103 to 111 s each on 16 vCPUs (AMD EPYC).", "r²SCAN+rVV10 search for a saddle in the DFT code, with the learned potential PET-MAD choosing the steps, 4 runs (236 to 250 atoms): 907 to 3,042 s each on 32 vCPUs (AMD EPYC).", "rev-vdW-DF2 single point, with a search for lower electronic states, 7 runs (236 to 250 atoms): 274 to 1,188 s each on 32 vCPUs (AMD EPYC, Intel Xeon).", "optB88-vdW single point, with a search for lower electronic states, 7 runs (236 to 250 atoms): 306 to 1,326 s each on 32 vCPUs (AMD EPYC, Intel Xeon).", "rev-vdW-DF2 single point of a molecule in the DFT code, with a search for lower electronic states (6 atoms): 43 s on 8 vCPUs (AMD EPYC).", "optB88-vdW single point of a molecule in the DFT code, with a search for lower electronic states (6 atoms): 40 s on 8 vCPUs (AMD EPYC).", "r²SCAN+rVV10 single point, with a search for lower electronic states (230 atoms): 4,187 s on 16 vCPUs (Intel Xeon).", "rev-vdW-DF2 single point, with a search for lower electronic states, 3 runs (230 to 236 atoms): 369 to 1,169 s each on 16 vCPUs (AMD EPYC, Intel Xeon).", "optB88-vdW single point, with a search for lower electronic states, 3 runs (230 to 236 atoms): 623 to 2,441 s each on 16 vCPUs (AMD EPYC, Intel Xeon)."]}